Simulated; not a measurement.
{"formula": "K2B2S7", "space_group": "C2/c", "property": "phonon spectrum", "method": {"name": "harmonic phonons by finite displacements in r²SCAN", "program": "The DFT code for the forces and phonopy 4.13 for the interpolation, with our own scripts for the force constants and sums", "known_error": "In our tests of r²SCAN on insulators without moments, the highest optical frequency at Γ, without any longitudinal shift, was typically 1.3% from the measured one (91 crystals) and the entropy at 298 K 1.2% (62), with nine in ten within about 6 and 4%, but one soft polar mode was 30% too low."}, "notes": ["The force constants are from frozen waves at 6 distinct wavevectors, on a superlattice that is at least 13 Å across.", "The LO–TO splitting is from Born charges and ε∞ found by perturbation theory with r²SCAN.", "The sums over the modes are given whether or not the crystal survives to each temperature, and leave out anharmonicity and thermal expansion.", "An instability between the calculated wavevectors could be missed, as could a weak one to a uniform strain.", "The Debye temperature is that of a Debye spectrum with the same mean frequency, and can lie far from the usual one, which rests on the sound waves.", "The dispersion's lines are in the reciprocal axes of the conventional cell, and run from Γ up to the wave that doubles the primitive cell. A point with * is interpolated, which is least sure for the lowest branches, and can make a real mode imaginary. At ζ = 0 the longitudinal modes have their shift for that direction.", "Wavevectors q are in the reciprocal axes of the conventional cell.", "The remaining notes are on the crystal's structure and ground state.", "The gap in r²SCAN is typically 20 to 30% too narrow, by our tests."], "structure": {"cell": {"a": 14.943, "b": 6.846, "c": 11.811, "beta": 123.06}, "sites": [["K", "8f", 0.1012, 0.2307, 0.0228], ["B", "8f", 0.1164, 0.2756, 0.3512], ["S", "4e", 0, 0.4552, 0.25], ["S", "8f", 0.0773, 0.02, 0.2704], ["S", "8f", 0.1368, 0.2943, 0.5253], ["S", "8f", 0.2305, 0.3769, 0.3408]], "relaxed_in": "r²SCAN", "starting_structure": "a measured one from the Crystallography Open Database"}, "values": {"has_imaginary_modes": false, "highest_frequency_cm-1": 749, "optical_frequencies_at_gamma_cm-1": [47, 58, 65, 71, 80, 81, 90, 92, 99, 100, 103, 105, 106, 111, 116, 116, 121, 121, 127, 130, 158, 163, 164, 179, 187, 206, 206, 222, 223, 223, 236, 240, 247, 270, 276, 281, 295, 309, 326, 349, 366, 380, 381, 398, 403, 467, 470, 481, 485, 490, 490, 639, 649, 653, 657, 664, 674, 706, 716, 717, 727, 727, 749], "frequencies_at_zone_boundary_cm-1": {"q = (1/2, 1/2, 1/2)": [32, 42, 48, 56, 60, 64, 73, 78, 78, 84, 86, 86, 100, 101, 105, 105, 108, 111, 121, 123, 131, 132, 139, 156, 169, 170, 179, 187, 204, 206, 222, 223, 224, 236, 240, 246, 272, 275, 279, 296, 310, 325, 349, 366, 380, 382, 398, 403, 467, 470, 481, 485, 490, 490, 643, 651, 654, 657, 661, 664, 706, 717, 719, 730, 734, 744], "q = (0, 0, 1/2)": [35, 35, 42, 42, 68, 68, 79, 79, 83, 83, 89, 89, 97, 97, 108, 108, 117, 117, 120, 120, 133, 133, 138, 138, 159, 159, 173, 173, 211, 211, 225, 225, 230, 230, 246, 246, 272, 272, 290, 290, 318, 318, 355, 355, 381, 381, 401, 401, 469, 469, 483, 483, 490, 490, 653, 653, 654, 654, 670, 670, 709, 709, 724, 724, 738, 738], "q = (1, 0, 1/2)": [37, 37, 44, 44, 69, 69, 78, 78, 85, 85, 91, 91, 101, 101, 105, 105, 119, 119, 122, 122, 127, 127, 138, 138, 156, 156, 178, 178, 212, 212, 225, 225, 229, 229, 243, 243, 272, 272, 291, 291, 318, 318, 355, 355, 381, 381, 402, 402, 469, 469, 483, 483, 490, 490, 645, 645, 654, 654, 669, 669, 710, 710, 729, 729, 738, 738], "q = (1/2, 1/2, 0)": [41, 50, 57, 58, 60, 65, 71, 76, 77, 84, 87, 95, 96, 99, 108, 110, 111, 119, 120, 122, 125, 132, 141, 142, 156, 162, 178, 178, 211, 211, 225, 225, 229, 229, 243, 245, 272, 273, 290, 291, 318, 318, 355, 355, 381, 382, 401, 401, 469, 469, 483, 483, 490, 490, 647, 652, 653, 654, 663, 663, 709, 710, 725, 728, 737, 740], "q = (1, 0, 0)": [44, 46, 47, 53, 55, 71, 73, 73, 82, 83, 84, 86, 92, 93, 102, 112, 115, 122, 124, 124, 128, 129, 132, 155, 168, 171, 177, 183, 203, 206, 222, 223, 225, 237, 240, 245, 273, 274, 279, 296, 309, 325, 350, 365, 380, 381, 398, 404, 467, 470, 481, 485, 490, 490, 641, 650, 655, 657, 668, 668, 707, 719, 724, 729, 732, 740]}, "dispersion_cm-1": {"(ζ, 0, 0)": {"ζ = 0": [0, 0, 0, 47, 58, 65, 71, 80, 89, 90, 92, 99, 100, 103, 105, 106, 111, 116, 120, 121, 121, 128, 130, 158, 163, 164, 179, 187, 206, 207, 223, 223, 223, 239, 240, 247, 270, 276, 281, 296, 309, 326, 349, 366, 380, 381, 399, 403, 467, 470, 481, 485, 490, 490, 649, 653, 654, 658, 664, 674, 706, 717, 720, 727, 727, 749], "ζ = 1/2*": [26, 29, 50, 54, 67, 70, 73, 79, 81, 87, 88, 95, 96, 98, 104, 111, 113, 120, 122, 124, 129, 130, 136, 140, 155, 160, 174, 178, 211, 212, 225, 225, 229, 230, 244, 245, 271, 273, 290, 291, 318, 318, 355, 356, 381, 382, 401, 402, 469, 469, 483, 483, 490, 490, 646, 652, 654, 656, 667, 671, 709, 710, 727, 727, 734, 740], "ζ = 1": [44, 46, 47, 53, 55, 71, 73, 73, 82, 83, 84, 86, 92, 93, 102, 112, 115, 122, 124, 124, 128, 129, 132, 155, 168, 171, 177, 183, 203, 206, 222, 223, 225, 237, 240, 245, 273, 274, 279, 296, 309, 325, 350, 365, 380, 381, 398, 404, 467, 470, 481, 485, 490, 490, 641, 650, 655, 657, 668, 668, 707, 719, 724, 729, 732, 740]}, "(0, ζ, 0)": {"ζ = 0": [0, 0, 0, 47, 58, 65, 73, 80, 81, 90, 92, 99, 100, 103, 105, 106, 111, 116, 120, 121, 127, 130, 140, 158, 163, 164, 179, 188, 206, 207, 222, 223, 224, 236, 240, 247, 270, 276, 281, 295, 309, 326, 349, 366, 380, 381, 398, 404, 467, 470, 481, 485, 490, 490, 639, 649, 653, 657, 664, 674, 706, 716, 717, 727, 733, 749], "ζ = 1/2*": [30, 44, 47, 58, 63, 67, 69, 77, 78, 84, 88, 88, 93, 99, 101, 111, 111, 114, 114, 128, 131, 132, 137, 157, 167, 170, 179, 186, 204, 206, 222, 223, 224, 236, 241, 246, 271, 275, 278, 296, 310, 325, 349, 365, 380, 382, 399, 403, 467, 470, 481, 485, 490, 490, 642, 651, 655, 657, 661, 663, 706, 717, 719, 730, 733, 744], "ζ = 1": [44, 46, 47, 53, 55, 71, 73, 73, 82, 83, 84, 86, 92, 93, 102, 112, 115, 122, 124, 124, 128, 129, 132, 155, 168, 171, 177, 183, 203, 206, 222, 223, 225, 237, 240, 245, 273, 274, 279, 296, 309, 325, 350, 365, 380, 381, 398, 404, 467, 470, 481, 485, 490, 490, 641, 650, 655, 657, 668, 668, 707, 719, 724, 729, 732, 740]}, "(0, 0, ζ)": {"ζ = 0": [0, 0, 0, 47, 58, 65, 71, 80, 81, 90, 92, 99, 100, 105, 106, 109, 111, 116, 118, 121, 121, 130, 136, 158, 163, 164, 179, 187, 206, 207, 222, 223, 223, 240, 240, 247, 270, 276, 281, 295, 309, 326, 349, 366, 380, 381, 399, 403, 467, 471, 481, 485, 490, 490, 649, 653, 655, 661, 664, 674, 706, 717, 717, 727, 727, 749], "ζ = 1/4*": [19, 23, 41, 49, 52, 65, 74, 79, 84, 88, 89, 96, 99, 104, 107, 112, 113, 113, 117, 118, 128, 129, 137, 157, 160, 168, 169, 178, 208, 212, 223, 224, 226, 235, 244, 247, 271, 275, 284, 294, 312, 324, 350, 362, 381, 381, 400, 403, 468, 470, 482, 485, 490, 490, 650, 653, 655, 657, 667, 673, 707, 713, 720, 727, 731, 745], "ζ = 1/2": [35, 35, 42, 42, 68, 68, 79, 79, 83, 83, 89, 89, 97, 97, 108, 108, 117, 117, 120, 120, 133, 133, 138, 138, 159, 159, 173, 173, 211, 211, 225, 225, 230, 230, 246, 246, 272, 272, 290, 290, 318, 318, 355, 355, 381, 381, 401, 401, 469, 469, 483, 483, 490, 490, 653, 653, 654, 654, 670, 670, 709, 709, 724, 724, 738, 738]}}, "density_of_states": {"bin_width_cm-1": 40, "percent_of_modes": [2, 11, 15, 10, 5, 9, 6, 5, 3, 5, 2, 3, 6, 0, 0, 0, 9, 3, 6]}, "mean_frequency_cm-1": 302, "mean_frequency_by_element_cm-1": {"K": 99, "B": 623, "S": 268}, "debye_temperature_of_the_mean_frequency_K": 579, "widest_gap_cm-1": 149, "branch_groups": [{"branches": 28, "range_cm-1": [0, 188], "kinetic_energy_percent": {"S": 55, "K": 42}}, {"branches": 2, "range_cm-1": [203, 214], "kinetic_energy_percent": {"S": 95}}, {"branches": 6, "range_cm-1": [220, 247], "kinetic_energy_percent": {"S": 95}}, {"branches": 4, "range_cm-1": [270, 296], "kinetic_energy_percent": {"S": 92}}, {"branches": 2, "range_cm-1": [309, 325], "kinetic_energy_percent": {"S": 93}}, {"branches": 2, "range_cm-1": [349, 366], "kinetic_energy_percent": {"S": 96}}, {"branches": 2, "range_cm-1": [380, 382], "kinetic_energy_percent": {"S": 100}}, {"branches": 2, "range_cm-1": [398, 404], "kinetic_energy_percent": {"S": 99}}, {"branches": 2, "range_cm-1": [467, 471], "kinetic_energy_percent": {"S": 100}}, {"branches": 4, "range_cm-1": [481, 490], "kinetic_energy_percent": {"S": 100}}, {"branches": 6, "range_cm-1": [639, 674], "kinetic_energy_percent": {"B": 86, "S": 13}}, {"branches": 6, "range_cm-1": [706, 749], "kinetic_energy_percent": {"B": 86, "S": 14}}], "zero_point_energy_meV_per_atom": 56.1, "vibrational_free_energy_meV_per_atom": {"50 K": 56, "100 K": 52, "200 K": 38, "298 K": 15, "600 K": -94, "1000 K": -294}, "vibrational_entropy_J_per_K_mol_atoms": {"50 K": 3.3, "100 K": 9.1, "200 K": 18.8, "298 K": 26.3, "600 K": 41.7, "1000 K": 53.9}, "isochoric_heat_capacity_J_per_K_mol_atoms": {"50 K": 5.7, "100 K": 11.1, "200 K": 17.0, "298 K": 20.1, "600 K": 23.4, "1000 K": 24.4}, "isochoric_specific_heat_at_298_K_J_per_g_K": 0.683, "mean_on_site_force_constant_N_per_m": {"K": 25, "B": 267, "S": 184}, "rms_displacement_along_one_axis_at_298_K_Å": {"K": 0.17, "B": 0.128, "S": 0.139}, "rms_displacement_along_one_axis_at_0_K_Å": {"K": 0.07, "B": 0.062, "S": 0.058}, "rms_displacement_by_axis_at_298_K_Å": {"K": {"a": 0.182, "b": 0.167, "c": 0.166}, "B": {"a": 0.134, "b": 0.133, "c": 0.137}, "S": {"a": 0.143, "b": 0.145, "c": 0.146}}}, "ground_state": {"method": "r²SCAN", "program": "dft", "energy_above_hull_meV_per_atom": 0, "magnetic_order": "none"}, "notes_on_the_results": {"notes": ["The optical frequencies at Γ are without the shift of the longitudinal modes, which takes none above the highest.", "The zone's boundary is listed only where a wave doubles the cell. The softest mode there has 77% of its kinetic energy on S and 16% on K, and moves the atoms mostly along a."]}, "run_times": {"this_property": ["r²SCAN single point (22 atoms, 32 k-points): 17 s on 4 vCPUs (AMD EPYC).", "r²SCAN single point, 151 runs: from 6 s (22 atoms, 32 k-points) to 23 s (44 atoms, 16 k-points) on 16 vCPUs (AMD EPYC), summing to 39 min.", "r²SCAN DFPT permittivity and Born charges with their ground state (22 atoms, 24 k-points, further k-points of its own for the field's response): 26 s on 16 vCPUs (AMD EPYC).", "phonopy, phonon spectrum and thermal properties from given force constants (22 atoms): 8 s on 4 vCPUs (AMD EPYC).", "phonopy, phonon density of states from given force constants (22 atoms): 4 s on 4 vCPUs (AMD EPYC).", "phonopy, phonon dispersion from given force constants (22 atoms): 2 s on 4 vCPUs (AMD EPYC).", "Together these used 11 vCPU-hours."]}}